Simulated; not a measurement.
{"formula": "ScTe", "space_group": "P4/nmm", "property": "band gap", "method": {"name": "HSE06, without phonons or spin–orbit coupling", "program": "dft", "known_error": "In our tests HSE06 closed several narrow gaps, of up to 0.3 eV, and an optical one of 0.75 eV. A zero can also be false where the real crystal has a lower symmetry."}, "notes": ["The calculation keeps the crystal's symmetry, so it could miss a gap that needs orbitals or charges to order, or atoms to pair."], "caution": "The crystal's structure or ground state is in some doubt; see the notes after the results.", "values": {"band_gap_eV": 0.0, "band_gap_with_spin_orbit_eV": null}, "structure": {"origin_choice": 2, "cell": {"a": 4.019, "c": 6.209}, "sites": [["Sc", "2c", 0.25, 0.25, 0.18], ["Te", "2c", 0.25, 0.25, 0.7119]], "relaxed_in": "r²SCAN+rVV10", "starting_structure": "a calculated one from the Alexandria database"}, "ground_state": {"method": "r²SCAN+rVV10", "program": "dft", "energy_above_hull_meV_per_atom": 59, "band_gap_eV": 0.0, "band_gap_with_spin_orbit_eV": 0.0, "magnetic_order": "none"}, "notes_on_the_results": {"notes": ["HSE06 with spin–orbit coupling wasn't run, since so plain a metal would have no gap with it either.", "The remaining notes are on the crystal's structure and ground state.", "The crystal lies 59 meV per atom above another structure of this formula, one from the Materials Project in space group P6_3/mmc."]}, "run_times": {"this_property": ["HSE06 single point with band energies (4 atoms, 245 k-points, bands at 6 k-points): 15 s on 16 vCPUs (AMD EPYC)."]}}